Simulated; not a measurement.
{"formula": "Ba4CoTa10O30", "space_group": "Imm2", "property": "spontaneous polarisation and its reversal", "method": {"name": "r²SCAN+U (U = 2.3 eV on Co), by the Berry phase along a path from a relaxed non-polar structure, at 0 K", "program": "The DFT code, with our own scripts for that structure, the path, the branch and the barrier", "known_error": "In our tests on 22 ferroelectric phases, the polarisation at 0 K was typically 28% from the one measured at finite temperature and usually too high, by half or more in all five with barriers under 5 meV per atom. At worst it was 6.6 times the measured one in SrBi₂Ta₂O₉ and 3.5 times in Sn₂P₂S₆, or 1.9 and 2.3 times other published values, which we took up only after seeing those misses. No measurement tests the barrier or the field."}, "notes": ["The polarisation is the change from the reference, a non-polar structure halfway to the reversed crystal, on the one branch that the Berry phase follows over 7 points of a path from there to the crystal, which are interpolated and not relaxed. It is the charge that this route carries, and one that moves other atoms, or turns whole molecules, can give another size or the opposite sign.", "The shifts of the crystal's sites run from the reference to the crystal, and are measured from the mean of the O atoms.", "The reference is the top of the path. Another route could be easier.", "References were sought only in the crystal's primitive cell. An antipolar order that needs a larger cell wasn't tried, and could lie far lower, even below the crystal.", "The values leave out spin–orbit coupling.", "The remaining notes are on the crystal's structure and ground state.", "In our tests on oxides, the gap in r²SCAN with a U missed measured ones by 0.5 eV on average, and was about as often too wide as too narrow.", "r²SCAN+U can choose the wrong magnetic order, or give one to a crystal that really has none."], "caution": "Some of these results are doubtful; see the notes after them.", "values": {"spontaneous_polarisation_μC_per_cm2": 21.2, "switching_barrier_upper_bound_meV_per_atom": 6.5, "polar_well_depth_upper_bound_meV_per_atom": null, "ideal_switching_field_upper_bound_MV_per_cm": null, "its_components_along_the_axes_μC_per_cm2": {"c": -21.2}, "quanta_between_branches_μC_per_cm2": {"c": 40.3}, "shifts_along_the_polarisation_Å": {"Ba1": -0.02, "Ba2": 0.0, "Ba3": 0.22, "Ba4": 0.11, "Co": 0.38, "Ta1": 0.05, "Ta2": 0.08, "Ta3": 0.1, "O1": 0.32, "O2": -0.24, "O3": 0.05, "O4": -0.03, "O5": -0.08, "O6": -0.09, "O7": 0.02, "O8": -0.04, "O9": 0.01, "O10": 0.0, "O11": 0.01, "O12": 0.04}, "reference_band_gap_eV": 2.89, "reference_energy_above_the_crystal_meV_per_atom": null, "reference_structure": {"space_group": "Immm", "cell": {"a": 7.858, "b": 10.245, "c": 15.072}, "sites": [["Ba", "4i", 0, 0, 0.2945], ["Ba", "4j", 0.5, 0, 0.3009], ["Co", "2a", 0, 0, 0], ["Ta", "4f", 0.2495, 0.5, 0], ["Ta", "16o", 0.2486, 0.3164, 0.3736], ["O", "2c", 0.5, 0.5, 0], ["O", "2d", 0.5, 0, 0.5], ["O", "8k", 0.25, 0.25, 0.25], ["O", "8l", 0, 0.1616, 0.1378], ["O", "8l", 0, 0.3156, 0.3767], ["O", "8m", 0.2648, 0, 0.1718], ["O", "8n", 0.2133, 0.1326, 0], ["O", "16o", 0.2444, 0.3693, 0.0954]]}}, "structure": {"cell": {"a": 7.794, "b": 10.21, "c": 15.19}, "sites": [["Ba", "2a", 0, 0, 0], ["Ba", "2a", 0, 0, 0.4096], ["Ba", "2b", 0, 0.5, 0.49], ["Ba", "2b", 0, 0.5, 0.8959], ["Co", "2a", 0, 0, 0.6787], ["Ta", "4c", 0.2508, 0, 0.2005], ["Ta", "8e", 0.2489, 0.314, 0.072], ["Ta", "8e", 0.2496, 0.1838, 0.824], ["O", "2a", 0, 0, 0.1825], ["O", "2b", 0, 0.5, 0.7197], ["O", "4c", 0.2351, 0, 0.8721], ["O", "4c", 0.2848, 0, 0.5343], ["O", "4d", 0, 0.1392, 0.5711], ["O", "4d", 0, 0.1983, 0.8473], ["O", "4d", 0, 0.2957, 0.0789], ["O", "4d", 0, 0.3352, 0.3296], ["O", "8e", 0.213, 0.1343, 0.7035], ["O", "8e", 0.2316, 0.2469, 0.4541], ["O", "8e", 0.2212, 0.3691, 0.6077], ["O", "8e", 0.2299, 0.1302, 0.2965]], "relaxed_in": "r²SCAN+U (U = 2.3 eV on Co)", "starting_structure": "a calculated one from the Materials Project"}, "ground_state": {"method": "r²SCAN+U", "program": "dft", "energy_above_hull_meV_per_atom": 12, "magnetic_order": "ferromagnetic", "kind_of_order_is_decided_in_this_method": false}, "notes_on_the_results": {"notes": ["Relaxed with its symmetry held, the reference came out 6.5 meV per atom above the crystal. It is given with its own axes, origin and order of sites.", "The ideal field, which is too unsure to be given as a value, came out as 5.7 MV/cm, from the path's steepest slope of the energy against the polarisation, with the whole crystal turning over at once. Real crystals switch at far lower fields, by moving the walls between domains, if they don't break down first.", "The path has a gap at every point that was calculated.", "With a U this crystal's electrons have several states, which weren't searched again in the reference. That could therefore lie lower, so its energy, the well's depth and the field aren't given as values. Where a reference slides back into the crystal, it is relaxed again from a symmetric filling of the orbitals, which can leave it tens of meV per atom too high.", "The remaining notes are on the crystal's structure and ground state.", "The magnetic order is undecided, since the lowest states are too close to rank with confidence. The spins lie 7.8 Å or more apart and hardly couple, so they would be paramagnetic at all but the lowest temperatures.", "The gap depends on the order: in r²SCAN+U and on the same k-points, another state, with opposed spins and no net moment, has a gap that is 0.07 eV wider."]}, "run_times": {"this_property": ["r²SCAN+U relaxation (45 atoms, 3×3×3 k-mesh, spin-polarised, 6 steps): 64 s on 16 vCPUs (Intel Xeon).", "r²SCAN+U single point (45 atoms, 72 k-points, spin-polarised): 68 s on 16 vCPUs (Intel Xeon).", "r²SCAN+U single point with band energies, 2 runs (45 atoms, 72 k-points, spin-polarised): 95 s (bands at 19 k-points) and 2.4 min (bands at 36 k-points) on 16 vCPUs (Intel Xeon).", "r²SCAN+U single point with Berry-phase polarisation, 7 runs (45 atoms, 4×4×4 k-mesh, spin-polarised): 38 s to 2.4 min each on 16 vCPUs, summing to 11 min.", "Together these used 4.6 vCPU-hours."]}}